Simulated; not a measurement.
{"material": "amorphous Si₆₄Mg₂₇Ca₉ oxynitride with 23% N", "nominal_atomic_percent": {"Ca": 3.64, "Mg": 10.93, "N": 13.69, "O": 45.84, "Si": 25.9}, "how_its_cells_were_made": "The learned potential PET-MAD-S 1.6 cooled 6 melts of about 102 atoms (starting temperature 3700 to 4200 K) at 80 to 92 K/ps, with its pressure corrected to DFT's, to 45% of their starting temperature, and then to 300 K in a few ps. VASP, in r²SCAN+rVV10 without spin, then relaxed each glass's atoms and volume at 0 K. Springs kept the hot anions from pairing. So fast a quench leaves more disorder than a real glass has, and the composition may really crystallise or unmix.", "cells": 6, "density": {"method": "The volume that VASP's r²SCAN+rVV10 gave after the learned potential's quench.", "known_error": "It was 4% from the measured density (root mean square) in 45 oxide glasses and dense films.", "g_per_cm3": 2.78}, "thermal_conductivity": {"method": "Calculated by the harmonic theory of Allen and Feldman, in r²SCAN+rVV10 without spin, by our plane-wave PAW DFT code. That relaxed each cell's atoms again at its volume, to 0.003 eV/Å, and found its force constants by perturbation theory, at 500 eV and Γ. They were interpolated to 4×4×4 wavevectors, with the long-ranged forces of the Born charges. A mode's diffusivity sums its couplings to the others by the heat flux, and we gave that sum's delta function a Gaussian's standard deviation of 1.4 to 1.5 meV, which is four spacings of the lower half of the modes. The modes have Bose–Einstein statistics, and the structure is frozen at every temperature. Anharmonicity, the long free paths of sound waves, any electrons' heat and a film's interfaces are left out.", "known_error": "It usually reads low, and it failed its check on films. For about 55 bulk oxide glasses at room temperature, it gave a median 0.8 of the measured value, and 0.65 to 1.1 for eight in ten. About a quarter of those were measured as diffusivities, which we multiplied by our own heat capacities. For 19 oxide and nitride films the median was 0.8 too, but that range was 0.5 to 1.6, and it predicted the changes between one laboratory's films no better than assuming none. In–Zn and In–Ga–Zn oxides read 0.45 to 0.75, and no oxide of Hf or Zr could be checked. Other temperatures are nearly unchecked, and the cold values can be much lower still, as Si₃N₄'s was at 100 K.", "numerical_tests": "In tests on three to fourteen oxide cells each, other k-points, a higher cutoff or HSE06 moved the value at 300 K by under 2%. Twice the atoms moved Al₂O₃'s by 2%, and SiO₂'s by −1 ± 8%. VASP's force constants, with our own sum, agreed within 3% in two cells.", "cautions": ["Some of these results are doubtful; see the notes after them."], "at_300_k_w_per_m_k": 1.04, "its_standard_error_over_the_cells": 0.02, "by_cell_at_300_k_w_per_m_k": {"1": 1.06, "2": 0.997, "3": 0.961, "4": 1.08, "5": 1.05, "6": 1.08}, "thermal_diffusivity_at_300_k_mm2_per_s": 0.492, "by_temperature_w_per_m_k": {"100 K": 0.478, "150 K": 0.697, "200 K": 0.851, "250 K": 0.959, "300 K": 1.04, "400 K": 1.14, "500 K": 1.21, "600 K": 1.25}, "notes_on_the_results": {"cautions": ["In cell 1, some interpolated modes away from Γ are imaginary, and are left out."]}}, "minimum_thermal_conductivity": {"method": "Cahill and Pohl's formula, for comparison, with the speeds of sound from Voigt's averages of VASP's r²SCAN+rVV10 elastic constants. For those a learned potential proposed how the ions follow a strain.", "known_error": "For about 75 oxides and nitrides, the value at 300 K was a median 1.0 times the measured one, and 0.7 to 1.6 for eight in ten. Such cells' Young's moduli average about a fifth under the measured ones, so the speeds are probably a tenth low.", "longitudinal_and_transverse_speeds_km_per_s": [7.1, 3.95], "at_300_k_w_per_m_k": 1.3, "at_high_temperature_w_per_m_k": 1.6}, "thermodynamics": {"method": "Our harmonic sums over the same r²SCAN+rVV10 modes of our DFT code, at constant volume.", "known_error": "They weren't checked against measurements. They leave out anharmonicity, expansion, the glass transition and the configurational entropy.", "heat_capacity_j_per_g_k": {"100 K": 0.254, "150 K": 0.418, "200 K": 0.555, "250 K": 0.667, "300 K": 0.759, "400 K": 0.892, "500 K": 0.979, "600 K": 1.04}, "vibrational_entropy_at_300_k_j_per_k_and_mole_of_atoms": 14.2, "zero_point_energy_mev_per_atom": 95.8}, "vibrations": {"method": "Our sums over the same harmonic r²SCAN+rVV10 modes and Allen–Feldman diffusivities of our DFT code, with the cells pooled. A participation ratio is 1 where all atoms share a mode's energy equally.", "known_error": "They weren't checked against measurements. In four cells of various glasses, VASP's wavenumbers agreed within about 5 cm⁻¹ (root mean square). So small a cell describes the lowest band poorly, and overstates a localised mode's participation ratio.", "columns": ["per cent of the modes", "their mean diffusivity in mm²/s", "per cent of the conductivity at 300 K", "their mean participation ratio at Γ", "per cent of the infrared intensity at Γ, by the Born charges of every cell"], "by_wavenumber_per_cm": {"0 to 100": [4.0, 1.045, 13.3, 0.31, 0.6], "100 to 200": [12.5, 0.677, 26.2, 0.4, 2.1], "200 to 300": [14.5, 0.561, 23.3, 0.44, 4.1], "300 to 400": [13.5, 0.47, 16.3, 0.47, 5.7], "400 to 500": [12.3, 0.382, 10.5, 0.46, 9.4], "500 to 600": [9.0, 0.277, 4.7, 0.38, 7.5], "600 to 700": [5.8, 0.197, 1.8, 0.29, 5.5], "700 to 800": [5.7, 0.166, 1.2, 0.23, 6.7], "800 to 900": [5.3, 0.122, 0.6, 0.15, 15.6], "900 to 1000": [7.3, 0.185, 1.0, 0.18, 21.3], "1000 to 1100": [6.6, 0.237, 0.9, 0.16, 14.4], "1100 to 1200": [3.0, 0.208, 0.3, 0.08, 6.1], "1200 to 1300": [0.6, 0.11, 0.0, 0.02, 1.3]}}, "dielectric_response": {"method": "Perturbation theory in r²SCAN+rVV10 by our DFT code, on a shifted 2×2×2 mesh, with the ions' part from the harmonic modes at Γ. One soft mode can dominate that part in a cell, so these are medians over every cell.", "known_error": "These weren't themselves checked against measurements. In 356 oxide cells both constants were a median 2% above those of a method in VASP, whose static constant erred by about 25% against measured oxides. That one was 1.6 to 1.8 times too high for five of nine films with much La or Zr, and only 0.4 to 0.6 of the four highest measured constants, those of Nb₂O₅, SrTa₂O₆, LaLuO₃ and a bismuth borate.", "electronic_dielectric_constant": 2.84, "static_dielectric_constant": 7.63, "mean_born_charges_e": {"Ca": 2.41, "Mg": 2.06, "N": -2.1, "O": -1.81, "Si": 3.1}}, "run_times": ["r²SCAN+rVV10 relaxation, perturbation theory with a field and Allen–Feldman sums in our DFT code, 6 runs (101 to 104 atoms): 387 to 546 s each on 16 vCPUs (AMD EPYC)."]}